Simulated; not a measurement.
{"material": "amorphous SiO₂/largely crystalline HfO₂ with an oxide layer of 50% Al and 50% Dy, at 3.6×10¹⁴ cations/cm²", "family": "thinner and thicker dipole layers between amorphous silica and largely crystalline hafnia", "design": {"dopant": "Al", "codopant": "Dy", "share": 50, "cations": 4}, "added_cations_1e14_per_cm2": {"Al": 1.81, "Dy": 1.81}, "method": "Learned potentials made this structure. NEP89 quenched the two films, and PET-MAD relaxed them, and then, with every mass set to 25 u, melted the middle of the stack at 5000 K, held it at 3200 K for 4.5 ps, cooled it to 1400 K in 9 ps and then to 100 K, and relaxed it. r²SCAN in our DFT code at 500 eV (PAW, Γ point, dipole correction) then relaxed it for up to 12 steps, towards 0.12 eV/Å. Atoms tagged 0 stayed where the potentials put them, and those tagged 2 moved as one body. The undoped stacks' and crystalline oxides' values were calculated beforehand in our DFT code, with the same PAW files. A threshold shift is the vacuum step of a blank, which is the same stack with a layer of HfO₂, less this stack's. The learned potential is poor for open 4f shells, so it melted Y in place of Dy, and only the DFT relaxation tells the two apart. There Dy is trivalent, with its 4f electrons held in the core, so their levels are left out of the gap. The blank's layer has as many cations as this one. What HSE06 adds to the blank is taken from a blank with eight. No cell was tested for whether bonds still join the silica to the hafnia.", "check_against_measurements": "At this dose the method failed its check. With La, Al and Y, mean shifts from the blank were 0.165 V off, where predicting no shift gives 0.166, though the three came out in the measured order. From the stack with no layer, which wasn't the check's zero, they were 0.05 V off. The measured values were interpolated or scaled from other doses, and the other elements and quantities are unchecked at this one. Measured with Al alone, in other stacks: +40 mV for each 10¹⁴/cm² (Suarez-Segovia et al., IEEE Electron Device Letters), and +0.12 V for 0.56 nm of its oxide (Zheng et al., IEEE Transactions on Electron Devices, 2022). Measured with Dy alone, in other stacks: about −0.25 V from a 1 nm cap, of which an unknown share reached the interface (Van Elshocht et al., Journal of Vacuum Science and Technology B 27, 209, 2009).", "limits": "There is no silicon channel, gate metal or fixed charge, and the layer was put at the interface by hand. The potentials have no explicit long-range electrostatics. PET-MAD's energies favour large dipoles more than r²SCAN's do, so it probably exaggerates differences between layers. The slab's free faces can set its gap. The melt's height is fixed by an assumed volume for each oxide, which the added thickness mostly repeats.", "note": "This is one small glass. Its step scatters from glass to glass by 0.6 to 1.2 V, depending on the layer, so only the mean of many is a prediction. A state's shares are as our DFT code divides it among the atoms, and another division would give other shares.", "caution": "Some of these results are doubtful; see the notes after them.", "zero_of_the_shifts": "The blank only adds HfO₂ to HfO₂, which should shift nothing, yet its vacuum step lies 0.21 ± 0.05 V from that of the stack with no layer, for an unknown cause. So the zero of these shifts is unsure by about that much, and those from the blank were mostly more negative than the measured ones. This layer's mean shift is negative from the blank and positive from the stack with no layer, so the calculation doesn't show which way it moves a threshold.", "threshold_shift_of_all_cells_V": {"mean": -0.112, "standard_error": 0.088, "cells": 124, "mean_from_the_stack_with_no_layer": 0.103}, "r2SCAN": {"vacuum_step_hafnia_less_silica_eV": -1.345, "slab_gap_eV": 4.001, "highest_filled_state_shares": {"O": 0.94, "Si": 0.01, "Hf": 0.03, "Dy": 0.02, "Al": 0.0}, "lowest_empty_state_shares": {"O": 0.39, "Si": 0.0, "Hf": 0.6, "Dy": 0.0, "Al": 0.0}, "threshold_shift_V": -0.078, "largest_force_left_eV_per_angstrom": 0.087, "dopants": {"Al": {"effective_coordination_number": 3.91, "oxygen_bond_angstrom": 1.767, "share_of_its_oxygens_on_Si": 0.43, "share_of_its_oxygens_on_Hf": 0.71}, "Dy": {"effective_coordination_number": 5.71, "oxygen_bond_angstrom": 2.252, "share_of_its_oxygens_on_Si": 0.33, "share_of_its_oxygens_on_Hf": 0.83}}, "Si_O_Si_bridges": 42, "oxygens_on_one_Si": 12, "O_O_bonds": 0}, "HSE06_on_that_structure": {"vacuum_step_hafnia_less_silica_eV": -1.435, "slab_gap_eV": 5.09}, "structure_from_the_learned_potentials": {"cell_angstrom": [10.5, 10.5, 28.0], "elements": "O Si Si Si O O O Si O O O O O O O Si O O Si Si O O Si O O Si O O Si O Si O Si O Si O O O Si O O O O O Si Si O O O Si O O O O Si O O Si O O O O O Si O Si O Si Si Si O O O O Hf O O O Hf Hf O Hf O Hf Hf O O Hf O O O O Hf O O O O Hf Hf O O O Hf O O Hf O O O O Hf O Hf Hf O O Hf Hf Hf O O O O O O O O O Hf O O Hf Hf Hf Hf O O O O Hf O O O O Dy Al O O Dy O O O Al O", "tags": "0001010110010101001110110111000101111000000100001001010101111010110001011212121111122222121211121222222211212221121212112122121111212212112221111111111111", "positions_angstrom": [[7.743, 0.365, 5.707], [9.655, 6.299, 8.326], [7.18, 1.645, 6.582], [9.154, 6.779, 11.529], [1.966, 5.513, 5.909], [2.664, 3.82, 9.837], [10.245, 7.582, 7.541], [2.369, 9.282, 10.439], [2.784, 7.856, 11.051], [6.762, 8.245, 5.513], [7.498, 1.3, 8.16], [8.912, 3.621, 12.248], [8.402, 5.485, 7.675], [7.168, 1.905, 11.418], [0.429, 5.288, 8.247], [7.443, 3.015, 12.56], [3.124, 0.401, 6.934], [3.268, 7.054, 7.671], [2.806, 9.877, 14.476], [2.617, 3.872, 11.436], [3.372, 10.499, 10.94], [9.973, 4.476, 5.956], [3.893, 6.669, 11.271], [5.871, 0.33, 14.354], [5.882, 6.712, 7.5], [0.009, 3.664, 15.853], [10.166, 5.876, 12.485], [7.278, 10.082, 10.268], [1.796, 0.036, 7.803], [5.55, 1.588, 6.383], [4.544, 6.226, 8.258], [4.022, 8.875, 14.343], [3.195, 3.532, 8.35], [9.36, 6.607, 9.901], [10.295, 4.3, 12.741], [0.436, 9.765, 17.032], [6.139, 3.97, 12.713], [1.057, 1.199, 8.698], [6.973, 10.341, 8.709], [4.412, 6.795, 5.373], [4.245, 4.676, 7.876], [9.366, 8.758, 5.521], [4.045, 2.17, 8.459], [4.948, 7.014, 12.412], [7.913, 9.271, 6.102], [8.308, 4.665, 6.278], [7.144, 5.593, 5.474], [2.264, 9.379, 8.849], [1.312, 1.635, 11.238], [2.872, 6.86, 6.094], [5.365, 10.351, 8.351], [4.639, 6.438, 9.847], [7.734, 9.245, 7.75], [0.825, 9.748, 10.756], [6.051, 6.814, 5.888], [9.412, 1.018, 10.349], [7.751, 3.126, 6.252], [2.687, 1.118, 11.913], [2.982, 0.571, 15.557], [8.508, 0.148, 12.742], [0.032, 3.785, 14.272], [1.903, 3.441, 7.338], [7.687, 6.232, 11.971], [0.908, 4.65, 6.815], [1.119, 3.905, 11.975], [8.117, 0.598, 11.229], [0.64, 10.018, 6.832], [0.274, 8.526, 6.341], [4.538, 0.976, 7.501], [0.472, 0.764, 10.19], [1.712, 7.989, 5.703], [9.401, 8.232, 12.09], [8.766, 0.998, 18.42], [2.152, 5.96, 20.805], [5.104, 2.388, 18.515], [10.126, 2.465, 20.599], [8.672, 6.107, 17.156], [2.153, 9.461, 20.808], [2.07, 0.501, 17.297], [2.548, 4.362, 16.825], [9.161, 3.137, 16.51], [10.062, 5.682, 18.505], [0.846, 0.888, 18.974], [3.619, 9.46, 22.206], [6.283, 0.717, 21.104], [7.398, 2.468, 20.806], [4.871, 5.966, 20.622], [6.283, 7.715, 21.104], [2.277, 0.248, 13.201], [4.914, 0.714, 22.578], [3.642, 3.766, 15.298], [7.729, 4.217, 22.623], [1.284, 7.905, 16.697], [0.921, 4.202, 18.917], [8.814, 4.122, 18.875], [7.396, 9.466, 20.809], [1.553, 8.875, 14.828], [3.619, 2.459, 22.206], [8.876, 2.465, 22.187], [10.168, 7.715, 22.553], [7.728, 0.718, 22.621], [10.124, 5.964, 20.599], [3.618, 5.96, 22.204], [4.87, 9.465, 20.623], [0.538, 7.552, 18.62], [9.643, 9.791, 18.58], [2.471, 7.709, 22.622], [8.204, 8.591, 18.178], [2.471, 4.21, 22.622], [4.914, 7.711, 22.579], [1.039, 0.71, 21.087], [6.131, 6.287, 17.104], [5.434, 3.056, 14.767], [1.039, 4.21, 21.084], [5.867, 9.121, 16.682], [2.47, 0.71, 22.627], [6.36, 6.081, 13.354], [8.876, 5.964, 22.186], [9.983, 2.528, 18.494], [6.395, 4.748, 15.024], [10.169, 4.212, 22.555], [5.414, 7.769, 19.06], [10.166, 0.715, 22.554], [4.914, 4.214, 22.58], [6.056, 4.258, 18.966], [4.872, 2.467, 20.623], [0.581, 5.104, 16.471], [8.332, 9.806, 15.258], [4.869, 9.563, 18.339], [2.972, 6.304, 17.201], [2.154, 2.459, 20.808], [4.778, 5.973, 18.419], [1.038, 7.711, 21.084], [8.875, 9.464, 22.186], [7.81, 7.823, 16.432], [7.398, 5.965, 20.807], [9.916, 7.718, 15.748], [5.907, 2.614, 16.654], [7.729, 7.714, 22.621], [6.283, 4.216, 21.105], [10.124, 9.465, 20.599], [3.257, 5.29, 11.837], [2.905, 9.124, 17.561], [6.065, 0.644, 18.993], [9.941, 9.032, 13.953], [5.608, 9.181, 14.923], [7.474, 2.315, 14.061], [3.71, 3.94, 18.296], [7.34, 4.407, 17.113], [6.688, 7.704, 14.572], [3.425, 2.569, 12.129], [1.099, 2.624, 16.64], [7.576, 0.528, 14.24], [3.677, 0.985, 18.322]]}, "structure_after_r2SCAN": {"cell_angstrom": [10.5, 10.5, 28.0], "elements": "O Si Si Si O O O Si O O O O O O O Si O O Si Si O O Si O O Si O O Si O Si O Si O Si O O O Si O O O O O Si Si O O O Si O O O O Si O O Si O O O O O Si O Si O Si Si Si O O O O Hf O O O Hf Hf O Hf O Hf Hf O O Hf O O O O Hf O O O O Hf Hf O O O Hf O O Hf O O O O Hf O Hf Hf O O Hf Hf Hf O O O O O O O O O Hf O O Hf Hf Hf Hf O O O O Hf O O O O Dy Al O O Dy O O O Al O", "tags": "0001010110010101001110110111000101111000000100001001010101111010110001011212121111122222121211121222222211212221121212112122121111212212112221111111111111", "positions_angstrom": [[7.743, 0.365, 5.707], [9.655, 6.299, 8.326], [7.18, 1.645, 6.582], [9.217, 7.092, 11.482], [1.966, 5.513, 5.909], [2.668, 3.903, 9.818], [10.245, 7.582, 7.541], [2.324, 9.379, 10.445], [2.736, 7.95, 11.04], [6.762, 8.245, 5.513], [7.498, 1.3, 8.16], [8.941, 3.994, 11.958], [8.402, 5.485, 7.675], [7.166, 2.219, 11.328], [0.429, 5.288, 8.247], [7.484, 3.422, 12.388], [3.124, 0.401, 6.934], [3.268, 7.054, 7.671], [2.76, 10.344, 14.408], [2.632, 4.021, 11.414], [3.28, 10.615, 10.986], [9.973, 4.476, 5.956], [3.89, 6.806, 11.247], [5.924, 1.05, 14.363], [5.882, 6.712, 7.5], [-0.02, 4.282, 15.746], [10.302, 6.18, 12.307], [7.233, 10.245, 10.298], [1.796, 0.036, 7.803], [5.55, 1.588, 6.383], [4.544, 6.226, 8.258], [4.089, 9.563, 14.063], [3.195, 3.532, 8.35], [9.338, 6.769, 9.862], [10.297, 4.612, 12.595], [0.382, 10.469, 16.925], [6.163, 4.335, 12.609], [1.057, 1.199, 8.698], [6.973, 10.341, 8.709], [4.412, 6.795, 5.373], [4.245, 4.676, 7.876], [9.366, 8.758, 5.521], [4.045, 2.17, 8.459], [4.908, 7.264, 12.384], [7.913, 9.271, 6.102], [8.308, 4.665, 6.278], [7.144, 5.593, 5.474], [2.264, 9.379, 8.849], [1.227, 1.83, 11.135], [2.872, 6.86, 6.094], [5.365, 10.351, 8.351], [4.642, 6.524, 9.835], [7.734, 9.245, 7.75], [0.789, 9.881, 10.743], [6.051, 6.814, 5.888], [9.359, 1.167, 10.25], [7.751, 3.126, 6.252], [2.567, 1.301, 11.852], [2.896, 1.079, 15.435], [8.477, 0.486, 12.679], [-0.155, 4.215, 14.166], [1.903, 3.441, 7.338], [7.758, 6.618, 12.026], [0.908, 4.65, 6.815], [1.152, 4.069, 11.999], [8.057, 0.868, 11.158], [0.64, 10.018, 6.832], [0.274, 8.526, 6.341], [4.538, 0.976, 7.501], [0.411, 0.871, 10.154], [1.712, 7.989, 5.703], [9.48, 8.538, 12.077], [8.612, 1.687, 18.349], [1.937, 6.71, 20.736], [4.942, 3.114, 18.422], [9.91, 3.215, 20.529], [8.557, 6.786, 17.028], [1.938, 10.211, 20.739], [1.927, 1.28, 17.155], [2.596, 5.078, 16.386], [9.158, 3.846, 16.52], [9.885, 6.405, 18.456], [0.689, 1.64, 18.872], [3.403, 10.209, 22.136], [6.068, 1.466, 21.034], [7.183, 3.218, 20.737], [4.655, 6.716, 20.552], [6.068, 8.464, 21.035], [1.975, 0.548, 13.158], [4.698, 1.463, 22.509], [3.783, 4.37, 14.984], [7.514, 4.966, 22.553], [1.321, 8.557, 16.742], [0.676, 4.919, 18.856], [8.599, 4.87, 18.839], [7.18, 10.216, 20.74], [1.655, 9.227, 14.833], [3.403, 3.209, 22.136], [8.66, 3.215, 22.117], [9.952, 8.465, 22.484], [7.512, 1.468, 22.552], [9.909, 6.714, 20.529], [3.402, 6.71, 22.134], [4.655, 10.215, 20.553], [0.433, 8.251, 18.619], [9.569, 10.523, 18.473], [2.255, 8.459, 22.553], [8.166, 9.282, 18.064], [2.255, 4.96, 22.552], [4.699, 8.461, 22.51], [0.823, 1.46, 21.017], [5.872, 6.855, 16.947], [5.554, 3.489, 14.637], [0.823, 4.96, 21.014], [5.771, 9.829, 16.585], [2.255, 1.459, 22.557], [6.414, 6.601, 13.388], [8.66, 6.714, 22.117], [9.77, 3.262, 18.476], [6.55, 5.225, 14.896], [9.954, 4.961, 22.485], [5.297, 8.482, 18.957], [9.951, 1.464, 22.485], [4.699, 4.963, 22.511], [5.838, 4.989, 18.9], [4.656, 3.216, 20.554], [0.592, 5.734, 16.225], [8.393, 10.386, 15.191], [4.762, 10.278, 18.241], [2.861, 7.025, 17.023], [1.938, 3.208, 20.739], [4.602, 6.677, 18.318], [0.823, 8.461, 21.015], [8.659, 10.214, 22.117], [7.894, 8.564, 16.274], [7.182, 6.715, 20.738], [9.908, 8.364, 15.677], [5.859, 3.251, 16.607], [7.513, 8.464, 22.551], [6.068, 4.965, 21.035], [9.908, 10.214, 20.529], [3.29, 5.422, 11.819], [2.806, 9.822, 17.542], [5.895, 1.383, 18.931], [10.058, 9.551, 13.835], [5.589, 9.845, 14.835], [7.671, 2.825, 13.925], [3.548, 4.631, 17.978], [7.196, 5.103, 17.052], [6.655, 8.338, 14.49], [3.39, 2.691, 12.082], [1.186, 3.296, 16.412], [7.653, 1.079, 14.16], [3.54, 1.712, 18.173]]}, "notes_on_the_results": {"known_limit": "Where our DFT code holds a lanthanide's 4f shell in the core, it uses pslibrary's PAW files with an added f projector. That projector was set by agreement with VASP, so a repeat in VASP isn't wholly independent. "}, "run_times": ["melt and quench of 2 cells with the learned potential PET-MAD, 64 runs (154 atoms): 1,965 to 4,939 s each on 4 vCPUs (AMD EPYC, Intel Xeon).", "r²SCAN relaxation in our DFT code, 126 runs (154 atoms): 100 to 594 s each on 16 vCPUs (AMD EPYC, Intel Xeon).", "HSE06 single point in our DFT code, 4 runs (154 atoms): 413 to 609 s each on 16 vCPUs (AMD EPYC)."]}